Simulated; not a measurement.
{"formula": "Pd3ZnAl2", "space_group": "P4/mmm", "property": "electric field gradients and quadrupole couplings", "method": {"name": "r²SCAN", "program": "our DFT code", "known_error": "In our tests on 74 crystals, 83 quadrupole couplings of various elements lay typically 10% from the measured ones, and within 25% four times in five, though small ones can be far off."}, "notes": ["The gradients are for atoms at rest. Vzz is the tensor's principal value of largest size. A coupling is the size of eQVzz/h, for the isotope's tabulated quadrupole moment Q (Stone, IAEA, INDC(NDS)-0833, 2021). A site's number counts its element's sites in the structure's order."], "caution": "Some of these results are doubtful; see the notes after them.", "structure": {"cell": {"a": 3.031, "c": 9.216}, "sites": [["Pd", "1a", 0, 0, 0], ["Pd", "2g", 0, 0, 0.3276], ["Zn", "1d", 0.5, 0.5, 0.5], ["Al", "2h", 0.5, 0.5, 0.1684]], "relaxed_in": "r²SCAN", "starting_structure": "a calculated one from the Alexandria database"}, "values": {"sites": {"Pd1": {"Vzz_1e21_V_per_m2": null}, "Pd2": {"Vzz_1e21_V_per_m2": 0.55, "asymmetry": 0.0, "isotope": "105Pd", "quadrupole_coupling_size_MHz": 8.7, "highest_NQR_line_MHz": 2.61}, "Zn": {"Vzz_1e21_V_per_m2": -0.61, "asymmetry": 0.0, "isotope": "67Zn", "quadrupole_coupling_size_MHz": 1.81, "highest_NQR_line_MHz": 0.543}, "Al": {"Vzz_1e21_V_per_m2": 0.05, "asymmetry": 0.0, "Vzz_axis": "along c", "isotope": "27Al", "quadrupole_coupling_size_MHz": 0.176, "highest_NQR_line_MHz": 0.053}}}, "ground_state": {"method": "r²SCAN", "program": "our DFT code", "energy_above_hull_meV_per_atom": 15, "magnetic_order": "none"}, "notes_on_the_results": {"notes": ["In 10²¹ V/m², Vzz comes out as +0.07 (asymmetry 0.00) at Pd1. That isn't given as a value, since it changes much with the k-points.", "By Löwdin's projections, Al's p orbital along the axis of Vzz holds 0.84 electrons, and the two across it 0.76 each on average. These counts move charge from anions to cations, so they compare only between sites with like neighbours, and to about 0.03 electron. In our tests an imbalance of under 0.2 electron followed the gradient poorly.", "The gradient at Pd2 is what is left of large parts that cancel. In our repeats of gradients over 0.3 × 10²¹ V/m² that passed our other checks, our DFT code's and VASP's sizes differed by over a quarter at 3 of 36 sites of Pd and 12 of 55 of Pt.", "At Pd2 and Zn, a coarser mesh of k-points may change the gradient by up to a quarter, or by 0.04 × 10²¹ V/m² where it is small."]}, "run_times": {"this_property": ["Our DFT code, r²SCAN single point with electric field gradients (6 atoms, 4,704 k-points): 12 s on 16 vCPUs (AMD EPYC).", "Our DFT code, r²SCAN single point with electric field gradients (6 atoms, 2,250 k-points): 20 s on 4 vCPUs (AMD EPYC).", "Our DFT code, r²SCAN single point (6 atoms, 1,014 k-points): 15 s on 4 vCPUs (AMD EPYC).", "Together these used 5.5 vCPU-minutes."]}}